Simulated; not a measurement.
{"formula": "Ti2AsTe2", "space_group": "R-3m", "property": "orbital make-up of the electronic states", "method": {"name": "r²SCAN+rVV10, with Löwdin's projections of the states", "program": "our DFT code", "known_error": "In our tests on 61 crystals, our DFT code and VASP agreed within 0.05 eV on a centre and 1 point on a share nine times in ten, but another choice of orbitals often changes a share by 10 to 60% of itself, and typically moves a centre by 0.1 eV, or by 0.3 for an early metal's d and 0.7 for a metal's p."}, "notes": ["Our DFT code projects the states on free atoms' orbitals, made orthogonal by Löwdin's method, and our own script averages over energy, so counts and shares are approximate.", "A shell's centre is the mean energy of the middle 80% of its filled states, over all its element's atoms, and its marks are the means around their 10% and 90% points. Its count includes its share of the bonds, so a formally empty shell has one too.", "Energies are from the Fermi level, and states are counted down to −17 eV. A shell may have gaps between its marks, so its centre is a mean and needn't be a level. Weight in a distant band can pull a mark far out, and the centre too.", "Densities of states are of both spins, and are converged to about 5%, except beside narrow peaks and in dips. Those at the Fermi level are averaged over about 0.1 eV, so beside a steep edge they take in its tail.", "The rest of the states lies in shells that aren't named, such as most elements' outer s, or in no orbital, as between the atoms. Most metals' empty p shells aren't projected on, so their neighbours' counts and shares take in part of that weight.", "These states are calculated without spin–orbit coupling, which would split Te 5p."], "values": {"filled_shells": {"Ti 3d": {"electrons_per_atom": 2.9, "centre_eV": -2.43, "lower_mark_eV": -6.2, "upper_mark_eV": -0.4}, "As 4s": {"electrons_per_atom": 1.6, "centre_eV": -11.83, "lower_mark_eV": -12.7, "upper_mark_eV": -10.1}, "As 4p": {"electrons_per_atom": 3.9, "centre_eV": -3.94, "lower_mark_eV": -5.5, "upper_mark_eV": -2.2}, "Te 5s": {"electrons_per_atom": 1.8, "centre_eV": -11.19, "lower_mark_eV": -12.1, "upper_mark_eV": -8.3}, "Te 5p": {"electrons_per_atom": 4.3, "centre_eV": -2.8, "lower_mark_eV": -4.8, "upper_mark_eV": -1.2}}, "states_at_the_fermi_level_per_eV_per_atom": 0.45, "mean_states_per_eV_per_atom_in_ranges_from_the_fermi_level": {"−1.5 to 0 eV": 0.47, "−0.3 to 0 eV": 0.41, "0 to 0.3 eV": 0.44, "0 to 1.5 eV": 1.0}, "shares_at_the_fermi_level_percent": {"Ti 3d": 75, "Te 5p": 17, "As 4p": 3, "Te 5s": 1, "the rest": 4}, "states_at_the_fermi_level_per_eV_per_atom_of_its_element": {"Ti 3d": 0.85, "As 4s": 0.008, "As 4p": 0.076, "Te 5s": 0.008, "Te 5p": 0.19}}, "structure": {"cell": {"a": 3.713, "c": 28.931}, "sites": [["Ti", "6c", 0, 0, 0.3822], ["As", "3a", 0, 0, 0], ["Te", "6c", 0, 0, 0.2238]], "relaxed_in": "r²SCAN+rVV10", "starting_structure": "a calculated one, made by putting other elements into a structure from the Materials Project or the Crystallography Open Database and relaxing it with the learned potential PET-OMat"}, "ground_state": {"method": "r²SCAN+rVV10", "program": "our DFT code", "energy_above_hull_meV_per_atom": 0, "magnetic_order": "none"}, "notes_on_the_results": {"notes": ["Within 1.5 eV of the Fermi level the density of states, per eV and atom and averaged over about 0.1 eV, is highest (1.91) at the upper end of that range. Within 1.5 eV of the Fermi level it is lowest (0.29) at −0.80 eV."]}, "run_times": {"this_property": ["Our DFT code, r²SCAN+rVV10 single point with density of states (5 atoms, 11×11×11 k-mesh, 21×21×21 k-mesh for the density of states): 23 s on 16 vCPUs (AMD EPYC)."]}}